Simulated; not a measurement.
{"formula": "MnCoGe", "space_group": "Pnma", "property": "electric field gradients and quadrupole couplings", "method": {"name": "r²SCAN", "program": "dft", "known_error": "In our tests on 74 crystals, none a known magnet or with a U, 83 quadrupole couplings lay typically 10% from the measured ones, but small ones can be far off, and in four salts with nearly degenerate d orbitals Fe's Mössbauer splittings were mostly 1.6 to 3 times too large."}, "notes": ["The gradients are for atoms at rest. Vzz is the tensor's principal value of largest size. A coupling is the size of eQVzz/h, for the isotope's tabulated quadrupole moment Q (Stone, IAEA, INDC(NDS)-0833, 2021).", "The gradients are those of the magnetic state, whose order, uneven filling of the orbitals or slight distortion can give a site a gradient or an asymmetry that the structure's symmetry forbids. Where it makes a site's atoms differ, the largest is given. An NQR line leaves out the hyperfine field of that order, which would split it.", "The remaining notes are on the crystal's structure and ground state.", "A real form can lie above another if it is made at high pressure or temperature. DFT can also misrank two forms, as r²SCAN puts rutile above anatase, and hcp Co above bcc.", "r²SCAN puts the magnetic metals Cr, Fe and Co too low in energy beside many of their compounds, so one that has been made can seem unstable, most of all where that element is among its competing phases.", "r²SCAN can give a metal moments that are too large, or that the real one lacks, and can choose the wrong order.", "r²SCAN's large moments on Mn made several metals' volumes over 5% too large in our tests."], "caution": "Some of these results are doubtful; see the notes after them.", "values": {"sites": {"Mn": {"Vzz_1e21_V_per_m2": -1.98, "asymmetry": 0.27, "isotope": "55Mn", "quadrupole_coupling_size_MHz": 15.8, "highest_NQR_line_MHz": 4.67}, "Co": {"Vzz_1e21_V_per_m2": -2.85, "asymmetry": 0.1, "Vzz_axis": "along c", "isotope": "59Co", "quadrupole_coupling_size_MHz": 29.0, "highest_NQR_line_MHz": 6.2}, "Ge": {"Vzz_1e21_V_per_m2": 6.37, "asymmetry": 0.2, "isotope": "73Ge", "quadrupole_coupling_size_MHz": 30.2, "highest_NQR_line_MHz": 5.02}}}, "structure": {"cell": {"a": 5.903, "b": 3.827, "c": 6.891}, "sites": [["Mn", "4c", 0.0148, 0.25, 0.194], ["Co", "4c", 0.161, 0.25, 0.558], ["Ge", "4c", 0.2707, 0.25, 0.882]], "relaxed_in": "r²SCAN", "starting_structure": "a calculated one from the Materials Project"}, "ground_state": {"method": "r²SCAN", "program": "dft", "energy_above_hull_meV_per_atom": 21, "magnetic_order": "ferromagnetic"}, "notes_on_the_results": {"notes": ["By Löwdin's projections, Co's d orbitals hold 8.03 electrons, and dxy + dx²−y² − (dxz + dyz)/2 − dz² is −0.06, with z along the axis of Vzz. These counts move charge from anions to cations, so they compare only between sites with like neighbours, and to about 0.03 electron. A positive imbalance makes Vzz more positive, but uneven p orbitals, which aren't counted, often outweigh it.", "At Mn and Ge, a coarser mesh of k-points may change the gradient by up to a quarter, or by 0.04 × 10²¹ V/m² where it is small.", "The remaining notes are on the crystal's structure and ground state.", "The crystal lies 21 meV per atom above another structure of this formula, one built by analogy with a form of MnRhGe, in space group Ima2."]}, "run_times": {"this_property": ["r²SCAN single point with electric field gradients, 2 runs (12 atoms, spin-polarised): 41 s (540 k-points) and 86 s (1,232 k-points) on 16 vCPUs (Intel Xeon).", "r²SCAN single point (12 atoms, 540 k-points, spin-polarised): 49 s on 16 vCPUs (Intel Xeon).", "Together these used 47 vCPU-minutes."]}}